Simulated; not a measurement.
{"what": "The least recoil energy that knocks C off a surface, as in sputtering and in the ion step of plasma atomic layer etching", "surface": "a free sheet of graphene", "kick": "It's given to the C atom, 50° from the outward normal, towards one azimuth that was drawn at random from those with no atom straight ahead.", "series": "Other records change the material, its ending, the modifier, its coverage, the kicked atoms or the angle.", "method": "Born–Oppenheimer molecular dynamics in plane-wave PAW DFT, with r²SCAN in VASP, a cutoff of 400 eV and no dipole correction. It has Γ alone, Gaussian smearing of 0.2 eV, whose free energy it follows, and the PAW file C.", "search": "The kicked atoms are given one common velocity, and the rest start still, at 0 K. Velocity Verlet moves them on VASP's forces, with no thermostat and a time step that keeps each move under about 0.1 Å. As bonds stretch, the electrons are solved again from spin-polarised starts, and a lower state is taken. A trial near the threshold then goes back to about where that state became the lower. The energy that it still gains is added to the outward motion of the kicked atoms and their ligands. A trial ends once the leading atom has turned back, or has come clear, with whatever it carries, by 2.5 Å more than the covalent radii's sum and at least 4 Å, or by 0.8 Å less once it's over the whole slab and pulled by under 0.2 eV/Å. One that does neither in 1.6 ps or 700 steps, or that nears the slab's next image, counts as not leaving. One that is clear counts as leaving if it has energy to spare. That is its kinetic energy along the normal, less the binding that remains and the numerical drift of the total energy, of which a hot molecule, or one with atoms that weren't kicked, is charged only its rise's share. The binding comes from the slab and the fragment calculated apart, each neutral and as it stands. Kicks are tried until one that takes it off and one that doesn't lie within 6%. That assumes that a stronger kick never does less, which can fail where the atom runs into others or can take them with it. Where that seemed likely, a weaker kick was tried too.", "limits": "This is one site and one direction, and counts only the first flight. What leaves is taken to be neutral, and the electrons stay in their lowest state that was found. Their total spin is free to change, which a real flight may be too quick for, and would then cost more. There are no vibrations, which would spread the threshold, and no spin–orbit coupling, which would lower it for a heavy open-shell atom. It isn't the ion energy at which sputtering begins, since an ion passes on only part of its energy, and that has to be turned outwards.", "check_against_measurements": "Three thresholds in r²SCAN were checked against electron-beam damage. A threshold's largest part is the energy to free an atom, which was checked by 24 elements' cohesive energies, without zero-point or spin–orbit terms. In r²SCAN those are a mean of 0.36 eV (6%) off, and the differences between elements 0.51 eV (25%), of which 94% have the right sign. The three thresholds meet the marks that were set beforehand, but those differences miss theirs, of 20%, so a comparison between elemental solids is rough. Graphite's own cohesive energy is 7.58 eV, 2.0% over its sublimation enthalpy at 298 K (CODATA, 1989).", "slab": "C₁₅₀, over 391 Å². The sheet has the bulk crystal's lattice, and hangs free. Its lattice is r²SCAN+rVV10's, from our DFT code. Its free atoms were relaxed in r²SCAN in VASP, to a largest force of 0.03 eV/Å.", "threshold_in_r²SCAN": {"eV": 20.7, "between_eV": [20.36, 21.02], "found": "as the middle of those two kicks, to within 1.6%", "the_C_leaves_just_above_it_as": "C", "ratio_to_the_frozen_removal_energy": 1.35}, "the_kicked_atoms": {"about": "In r²SCAN, before the kick. Bonds are judged by distance, up to 1.25 times the covalent radii's sum, but none is counted between a compound's cations, and only one for an H on a non-metal. Bader's charges scatter by about 0.1 e between like atoms.", "kicked_mass_Da": 12.0, "depth_of_the_C_under_the_highest_atom_Å": 0.0, "bonds_to_the_rest_Å": {"C–C": [1.42, 1.42, 1.42]}, "in_the_way": "Going straight, a kicked C would pass 1.19 Å from C 25. They're 1.42 Å apart at rest, and their covalent radii sum to 1.52. So it probably has to squeeze past, and the threshold may not be a measure of its bonds alone.", "Bader_charges_e": {"the_kicked_C": -0.01, "mean_of_the_atoms_that_hold_it": {"C": 0.0}}}, "frozen_removal_energy": {"about": "The energy to take the kicked atoms far away with every atom frozen, theirs and the slab's, as single points on the r²SCAN structure. The slab and the free atoms are each neutral, and each the lowest that a few starting spins led to. The other methods start from r²SCAN's electronic states, and only rVV10 has long-range dispersion. Nothing relaxes, so it's more than a desorption energy.", "eV": {"r²SCAN": 15.37, "r²SCAN+rVV10": 15.54, "PBEsol": 16.23, "RPBE": 14.99}, "the_methods": "agree that it costs energy", "spread_eV": 1.24, "spread_%_of_r²SCAN's": 8.1, "moments_in_r²SCAN_μB": {"free C": 2, "the slab that is left": 1.92}, "note": "The slab that is left has 1.0 μB in PBEsol and 1.1 μB in RPBE."}, "trials_in_r²SCAN": [{"kick_eV": 20.36, "outcome": "the C turned back", "after_fs": 93, "steps_calculated": 68, "highest_rise_Å": 3.09, "drift_of_the_total_energy_%_of_the_kick": 0.1}, {"kick_eV": 21.02, "outcome": "C leaves", "after_fs": 56, "steps_calculated": 55, "highest_rise_Å": 3.58, "kinetic_energy_along_the_normal_eV": 0.84, "binding_that_remains_eV": 0.14, "spare_eV": 0.79, "gained_by_changes_of_spin_state_eV": 0.08, "drift_of_the_total_energy_%_of_the_kick": -0.4}, {"kick_eV": 21.71, "outcome": "C leaves", "after_fs": 44, "steps_calculated": 53, "highest_rise_Å": 3.38, "kinetic_energy_along_the_normal_eV": 1.73, "binding_that_remains_eV": 0.18, "spare_eV": 1.64, "gained_by_changes_of_spin_state_eV": 0.08, "drift_of_the_total_energy_%_of_the_kick": -0.4}, {"kick_eV": 23.14, "outcome": "C leaves", "after_fs": 35, "steps_calculated": 56, "highest_rise_Å": 3.25, "kinetic_energy_along_the_normal_eV": 3.32, "binding_that_remains_eV": 0.16, "spare_eV": 3.15, "gained_by_changes_of_spin_state_eV": 0.1, "drift_of_the_total_energy_%_of_the_kick": 0.0}, {"kick_eV": 26.29, "outcome": "C leaves", "after_fs": 29, "steps_calculated": 60, "highest_rise_Å": 3.17, "kinetic_energy_along_the_normal_eV": 5.74, "binding_that_remains_eV": 0.18, "spare_eV": 5.63, "gained_by_changes_of_spin_state_eV": 0.24, "drift_of_the_total_energy_%_of_the_kick": -0.2}, {"kick_eV": 33.94, "outcome": "C leaves", "after_fs": 24, "steps_calculated": 60, "highest_rise_Å": 3.25, "kinetic_energy_along_the_normal_eV": 10.25, "binding_that_remains_eV": 0.15, "spare_eV": 10.1, "gained_by_changes_of_spin_state_eV": 0.35, "drift_of_the_total_energy_%_of_the_kick": 0.0}], "the_slowest_flight_that_left": {"about": "In r²SCAN, after the kick of 21.02 eV. The rise, the kinetic energy and the pull are along the normal, for the centre of mass of the kicked atoms with any ligands that hung on them, less any that have broken away. Their moment is that within the PAW spheres, which hold only part of it.", "columns": ["fs", "rise_Å", "kinetic_energy_eV", "the_cell's_potential_energy_eV", "pull_back_eV_per_Å", "moment_μB"], "rows": [[4.74, 0.55, 7.89, 6.87, 1.93, 0.11], [9.45, 1.05, 6.44, 11.15, 3.23, 0.08], [14.34, 1.52, 4.58, 13.5, 4.46, 0.07], [21.6, 2.05, 2.57, 15.63, 2.96, 0.65], [29.95, 2.52, 1.5, 17.04, 1.61, 0.87], [40.96, 3.0, 1.01, 17.55, 0.49, 0.97], [56.04, 3.58, 0.84, 17.2, 0.17, 1.03]], "hardest_pull_eV_per_Å": 4.49, "at_a_rise_of_Å": 1.44, "as_C_comes_clear": {"angle_from_the_normal_deg": 23, "kinetic_energy_of_its_sideways_motion_eV": 0.15, "kinetic_energy_of_the_slab_eV": 2.75, "largest_move_of_an_atom_of_the_slab_Å": 0.65}}, "least_energy_of_a_particle_that_could_give_the_kick": {"about": "By the kinematics of one elastic head-on collision, from the r²SCAN threshold. They hold only for one direct hit from behind the atom, as by an electron that has crossed a thin foil, and aren't thresholds for a plasma's ions.", "an_ion_eV": {"He": 27.6, "Ne": 22.1, "Ar": 29.1, "Kr": 47.2, "Xe": 67.4}, "an_electron_keV": 103.0}, "tests_of_the_method": {"The frozen removal energy in r²SCAN on a shifted 2×2 mesh": {"eV": 15.87, "difference_eV": 0.5, "difference_%": 3.2}, "The whole search in PBEsol, on the slab relaxed in it at the same lattice": {"eV": 20.66, "difference_eV": -0.03, "difference_%": -0.2, "between_eV": [20.1, 21.21], "note": "The kicks that were tried don't resolve this difference."}, "The whole search in RPBE, on the slab relaxed in it at the same lattice": {"eV": 20.63, "difference_eV": -0.05, "difference_%": -0.3, "between_eV": [20.06, 21.21], "note": "The kicks that were tried don't resolve this difference."}}, "structure": {"about": "In Å, with atoms counted from 0.", "cell": [[18.41, 10.629, 0.0], [-18.41, 10.629, 0.0], [0.0, 0.0, 14.0]], "symbols": ["C", "C", "C", "C", "C", "C", "C", "C", "C", "C", "C", "C", "C", "C", "C", "C", "C", "C", "C", "C", "C", "C", "C", "C", "C", "C", "C", "C", "C", "C", "C", "C", "C", "C", "C", "C", "C", "C", "C", "C", "C", "C", "C", "C", "C", "C", "C", "C", "C", "C", "C", "C", "C", "C", "C", "C", "C", "C", "C", "C", "C", "C", "C", "C", "C", "C", "C", "C", "C", "C", "C", "C", "C", "C", "C", "C", "C", "C", "C", "C", "C", "C", "C", "C", "C", "C", "C", "C", "C", "C", "C", "C", "C", "C", "C", "C", "C", "C", "C", "C", "C", "C", "C", "C", "C", "C", "C", "C", "C", "C", "C", "C", "C", "C", "C", "C", "C", "C", "C", "C", "C", "C", "C", "C", "C", "C", "C", "C", "C", "C", "C", "C", "C", "C", "C", "C", "C", "C", "C", "C", "C", "C", "C", "C", "C", "C", "C", "C", "C", "C"], "positions": [[0.0, 0.0, 2.001], [-1.227, 2.125, 2.003], [-2.455, 4.251, 2.003], [-3.682, 6.377, 2.004], [-4.909, 8.503, 2.003], [-15.955, 10.629, 2.001], [1.228, 2.125, 2.002], [0.0, 4.251, 2.003], [-1.227, 6.377, 2.002], [-2.454, 8.503, 2.001], [-13.501, 10.628, 2.0], [-14.728, 12.755, 2.002], [2.455, 4.251, 2.003], [1.228, 6.377, 2.002], [0.0, 8.503, 2.0], [-11.046, 10.628, 2.001], [-12.273, 12.754, 2.002], [4.91, 4.251, 2.004], [3.682, 6.377, 2.003], [2.455, 8.503, 2.002], [-8.591, 10.629, 2.002], [-9.819, 12.754, 2.003], [-11.046, 14.881, 2.004], [6.137, 6.377, 2.005], [4.91, 8.503, 2.003], [0.0, 1.417, 2.002], [-1.227, 3.543, 2.003], [-2.454, 5.668, 2.003], [-3.682, 7.794, 2.003], [-4.909, 9.92, 2.002], [-15.955, 12.046, 2.002], [1.228, 3.542, 2.002], [0.0, 5.668, 2.002], [-1.227, 7.794, 2.001], [-2.454, 9.92, 2.001], [-13.5, 12.046, 2.001], [3.683, 3.542, 2.003], [2.455, 5.668, 2.003], [1.228, 7.794, 2.001], [0.0, 9.92, 2.0], [-11.046, 12.046, 2.002], [-12.273, 14.172, 2.004], [4.91, 5.668, 2.004], [3.682, 7.794, 2.003], [2.455, 9.92, 2.001], [-8.591, 12.046, 2.002], [-9.819, 14.172, 2.004], [7.364, 5.668, 2.005], [6.137, 7.794, 2.004], [4.91, 9.92, 2.002], [-6.137, 10.629, 2.001], [-7.364, 12.755, 2.003], [-8.591, 14.88, 2.003], [8.592, 6.377, 2.004], [7.364, 8.503, 2.003], [-3.682, 10.629, 2.001], [-4.909, 12.755, 2.002], [-6.137, 14.88, 2.003], [-7.364, 17.006, 2.002], [9.819, 8.503, 2.001], [-1.227, 10.628, 2.0], [-2.454, 12.755, 2.002], [-3.682, 14.88, 2.003], [-4.909, 17.006, 2.002], [12.274, 8.503, 2.0], [1.228, 10.628, 2.001], [0.0, 12.754, 2.002], [-1.227, 14.88, 2.004], [-2.454, 17.006, 2.003], [-3.682, 19.132, 2.002], [3.682, 10.629, 2.002], [2.455, 12.754, 2.003], [1.228, 14.881, 2.004], [0.0, 17.007, 2.005], [-1.227, 19.132, 2.003], [-6.136, 12.046, 2.002], [-7.364, 14.172, 2.003], [-8.591, 16.298, 2.003], [8.592, 7.794, 2.003], [7.364, 9.92, 2.002], [-3.681, 12.046, 2.002], [-4.909, 14.172, 2.002], [-6.136, 16.297, 2.002], [11.046, 7.794, 2.001], [9.819, 9.92, 2.001], [-1.227, 12.046, 2.001], [-2.454, 14.172, 2.003], [-3.682, 16.297, 2.003], [-4.909, 18.423, 2.001], [12.274, 9.92, 2.0], [1.228, 12.046, 2.002], [0.0, 14.172, 2.004], [-1.227, 16.298, 2.004], [-2.454, 18.423, 2.003], [14.729, 9.92, 2.001], [3.682, 12.046, 2.002], [2.455, 14.172, 2.004], [1.228, 16.298, 2.005], [0.0, 18.424, 2.004], [-1.227, 20.55, 2.002], [6.137, 10.629, 2.001], [4.91, 12.755, 2.003], [3.682, 14.88, 2.003], [2.455, 17.006, 2.004], [1.228, 19.132, 2.003], [8.592, 10.629, 2.001], [7.365, 12.755, 2.002], [6.137, 14.88, 2.003], [4.91, 17.006, 2.002], [3.682, 19.132, 2.001], [11.047, 10.628, 2.0], [9.82, 12.755, 2.002], [8.592, 14.88, 2.003], [7.364, 17.006, 2.002], [-12.273, 8.503, 2.0], [13.501, 10.628, 2.001], [12.274, 12.754, 2.002], [-7.364, 4.251, 2.004], [-8.591, 6.377, 2.003], [-9.819, 8.503, 2.002], [15.956, 10.629, 2.002], [14.728, 12.754, 2.003], [-4.909, 4.251, 2.004], [-6.136, 6.377, 2.005], [-7.364, 8.503, 2.003], [6.137, 12.046, 2.002], [4.91, 14.172, 2.003], [3.682, 16.298, 2.003], [2.455, 18.424, 2.003], [-17.183, 9.92, 2.002], [8.592, 12.046, 2.002], [7.365, 14.172, 2.002], [6.137, 16.297, 2.002], [4.91, 18.423, 2.001], [-14.728, 9.92, 2.001], [11.047, 12.046, 2.001], [9.819, 14.172, 2.003], [8.592, 16.297, 2.003], [-11.046, 7.794, 2.001], [-12.273, 9.92, 2.0], [13.502, 12.046, 2.002], [-6.136, 3.543, 2.004], [-7.364, 5.668, 2.004], [-8.591, 7.794, 2.003], [-9.819, 9.92, 2.001], [15.956, 12.046, 2.002], [-3.682, 3.543, 2.004], [-4.909, 5.668, 2.005], [-6.136, 7.794, 2.004], [-7.364, 9.92, 2.002]], "held_atoms": [], "kicked_atoms": [0], "direction_of_the_kick": [-0.54, 0.544, 0.643], "moves_of_over_0.2_Å_by_the_end_of_the_trial_at_21.02_eV": {"C 0": [-1.91, 1.02, 3.58], "C 1": [-0.07, 0.02, 0.28], "C 6": [-0.09, -0.06, 0.46], "C 25": [-0.16, -0.06, 0.49], "C 30": [-0.06, 0.03, 0.28], "C 74": [-0.01, 0.13, 0.54], "C 93": [-0.02, 0.11, 0.18], "C 98": [-0.03, 0.07, 0.36], "C 99": [-0.09, 0.16, 0.62], "C 104": [-0.01, 0.06, 0.2], "C 120": [-0.09, 0.09, 0.34]}}, "run_times": ["r²SCAN relaxation in VASP (150 atoms): 1,020 s on 32 vCPUs (AMD EPYC).", "single point in VASP (r²SCAN), 9 runs (149 to 150 atoms): 179 to 7,471 s each on 32 vCPUs (AMD EPYC, Intel Xeon).", "single points of a free atom or molecule in VASP, in several spin states (r²SCAN) (1 atoms): 94 s on 16 vCPUs (AMD EPYC).", "a leg of a r²SCAN trajectory in VASP, 22 runs (150 atoms): 2,095 to 10,251 s each on 32 vCPUs (AMD EPYC, Intel Xeon).", "PBEsol relaxation in VASP (150 atoms): 691 s on 32 vCPUs (AMD EPYC).", "a leg of a PBEsol trajectory in VASP, 2 runs (150 atoms): 4,250 to 5,661 s each on 32 vCPUs (AMD EPYC, Intel Xeon).", "single point in VASP (PBEsol) (149 atoms): 680 s on 32 vCPUs (AMD EPYC).", "single points of a free atom or molecule in VASP, in several spin states (PBEsol) (1 atoms): 13 s on 16 vCPUs (AMD EPYC).", "RPBE relaxation in VASP (150 atoms): 335 s on 32 vCPUs (Intel Xeon).", "a leg of a RPBE trajectory in VASP, 3 runs (150 atoms): 2,319 to 7,228 s each on 32 vCPUs (AMD EPYC, Intel Xeon).", "single point in VASP (RPBE) (149 atoms): 514 s on 32 vCPUs (AMD EPYC).", "single points of a free atom or molecule in VASP, in several spin states (RPBE) (1 atoms): 13 s on 16 vCPUs (AMD EPYC).", "single points in VASP (r²SCAN, r²SCAN+rVV10, PBEsol, RPBE), 2 runs (149 to 150 atoms): 300 to 2,424 s each on 32 vCPUs (AMD EPYC, Intel Xeon).", "single points of a free atom or molecule in VASP, in several spin states (r²SCAN, r²SCAN+rVV10, PBEsol, RPBE) (1 atoms): 43 s on 16 vCPUs (AMD EPYC).", "r²SCAN single point in VASP, with Bader's charges by critic2 (150 atoms): 292 s on 32 vCPUs (AMD EPYC)."]}